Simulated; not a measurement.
{"formula": "YRhAl4", "space_group": "Cmcm", "property": "plasma frequency and Fermi velocity", "method": {"name": "r²SCAN", "program": "The DFT code and BoltzTraP2 26.3.1", "known_error": "In our tests on 28 metals, its plasma frequencies missed the measured ones by 13% in the median and were mostly too high, most of all in the magnets Fe and FeSn, at 1.7 and 2.6 times the measured."}, "notes": ["BoltzTraP2 interpolated the bands from 436 irreducible k-points. The sums over the Fermi surface are at 300 K, without spin–orbit coupling. The plasma frequency is Drude's, unscreened. All electrons are taken to have one mean free path λ, which isn't calculated. Correlations that make electrons heavier are left out."], "structure": {"cell": {"a": 4.157, "b": 15.764, "c": 6.598}, "sites": [["Y", "4c", 0, 0.3818, 0.25], ["Rh", "4c", 0, 0.7233, 0.25], ["Al", "4a", 0, 0, 0], ["Al", "4c", 0, 0.5723, 0.25], ["Al", "8f", 0, 0.1861, 0.0517]], "relaxed_in": "r²SCAN", "starting_structure": "a calculated one from the Alexandria database"}, "values": {"plasma_frequency_eV": 4.51, "rms_fermi_velocity_1e5_m_per_s": 7.08, "resistivity_times_mean_free_path_1e-16_ohm_m2": 18.0, "lowest_plasma_frequency_eV": 2.66, "highest_plasma_frequency_eV": 5.66, "resistivity_times_mean_free_path_along_best_axis_1e-16_ohm_m2": 11.3, "resistivity_times_mean_free_path_along_worst_axis_1e-16_ohm_m2": 45.2}, "ground_state": {"method": "r²SCAN", "program": "dft", "energy_above_hull_meV_per_atom": 82, "magnetic_order": "none"}, "notes_on_the_results": {"notes": ["The plasma frequency is 5.66 eV along a, 4.67 along c and 2.66 along b, with a root mean square of 4.51. On their own k-mesh, these sums have 0.28 states per eV and atom at the Fermi level.", "The resistivity times λ is 11.3 × 10⁻¹⁶ Ω m² along a, 17.8 along c and 45.2 along b, with a harmonic mean of 18.0."]}, "run_times": {"this_property": ["r²SCAN single point with band energies, 5 runs (12 atoms, 240 k-points): from 6 s (bands at 80 k-points) to 13 s (bands at 320 k-points) on 16 vCPUs, summing to 53 s.", "BoltzTraP2, band interpolation and Boltzmann transport, 3 runs (12 atoms, 6 bands): from 5 s (201 irreducible k-points) to 7 s (436 irreducible k-points) on 4 vCPUs (AMD EPYC), summing to 18 s.", "Together these used 15 vCPU-minutes."]}}